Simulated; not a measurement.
{"material": "P6₃/mmc Ti₂GaN(0001) on P3₁21 IrGe₄(0001)", "family": "joints between two conductors", "design": {"substrate": "IrGe4", "film": "Ti2GaN", "fit": 1}, "method": "One abrupt interface between two stoichiometric slabs in vacuum, at 0 K, with the film strained to the substrate. Indices are on the axes of each space group's standard setting. Each crystal was relaxed beforehand in r²SCAN+rVV10 in VASP. The learned potential PET-MAD ranked its faces and endings, and with D3 chose the arrangement, and but for magnetic metals and some other magnets set the film's thinning and inner displacements and each slab's far face, which DFT holds as they are. r²SCAN+rVV10 in our DFT code (PAW, 480 eV, dipole correction) relaxed up to 6 Å on each side of the interface, and the same atoms of each slab alone, for up to three pairs of endings. The values are those of the pair with the highest work of separation less the cost of its two cuts, which is the potential's less what the bare slabs gain in DFT.", "check_against_measurements": {"summary": "The works were compared with published values for 30 pairs. The 6 pairs of solid elements, whose values rest on estimated surface energies, were 0.27 J/m² off (root mean square), but the 24 of a metal on a carbide, nitride or boride, mostly measured as liquid drops and then raised by 28% (the median by which the solid metals' calculated surface energies exceed their liquids' measured surface tensions), were 1.3 J/m² too high on average, and their differences hardly beat predicting none (1.15 against 1.26 J/m²). The work functions of 41 faces, nearly all of elements, were 0.31 eV off, and 0.11 eV too low on average. Works between other compounds, and the distance, are unchecked. About a fifth of the library was added after this comparison: most of its magnets, ordered alloys and semimetals, every crystal of over 24 atoms, and those with Pr, Nd or a noble gas.", "properties": {"work of separation": {"bar": "missed, with an error in a change of 1.18 J/m², against a bar of 0.45 and 1.44 for predicting no change", "least_change_taken_as_resolved": "1.45 J/m²"}, "contact potential": {"bar": "missed, with an error in a change of 0.41 eV, against a bar of 0.30 and 0.82 for predicting no change", "least_change_taken_as_resolved": "0.45 eV"}}}, "warnings": ["Nothing tests how far the two crystals would react in time, or whether this interface could be grown. Other faces, endings or oxygen contents can give very different values."], "caution": "Some of these results are doubtful; see the notes after them.", "substrate": {"formula": "IrGe4", "space_group": "P3_121", "lattice_lengths_A": [6.206, 6.206, 7.779], "face": "(0001)", "cells_in_the_ending": 1, "outer_planes_before_relaxing": "Ge, Ir at 0.4 Å, Ge at 0.8 Å, Ge₂ at 1.7 Å", "on_the_relaxed_bare_face": "each element's outermost atom lies at a depth of 0.0 Å for Ge and 0.4 Å for Ir", "bare_work_function_eV": 4.59}, "film": {"formula": "Ti2GaN", "space_group": "P6_3/mmc", "lattice_lengths_A": [2.993, 2.993, 13.243], "face": "(0001)", "cells_in_the_ending": 1, "outer_planes_before_relaxing": "Ti, N at 1.2 Å, Ti at 2.3 Å", "on_the_relaxed_bare_face": "each element's outermost atom lies at a depth of 0.0 Å for Ti, 1.1 Å for N and 4.3 Å for Ga", "note": "The lattice lengths are the unstrained crystal's, and the bare levels the strained film's.", "bare_work_function_eV": 4.91}, "fit": "4 cells of Ti₂GaN(0001) on 1 of IrGe₄(0001), with [2-1-10] along [11-20], in 33.4 Å² and 57 atoms; the film is strained by +3.7% and +3.7% in the plane and −2.0% along its normal", "values": {"work_of_separation_J_per_m2": 4.22, "shortest_distance_across_A": 2.55, "contact_potential_eV": 0.33}, "standard_errors": {}, "definitions": {"work_of_separation_J_per_m2": "The energy to part the interface into two relaxed slabs, with the film still strained.", "shortest_distance_across_A": "The shortest distance between an atom of the substrate and one of the film.", "contact_potential_eV": "The film's work function less the substrate's, on the bare faces that join."}, "search": ["the learned potential PET-MAD, with D3's dispersion, relaxed 96 placings of 6 pairs of endings, and has a work of separation of 4.53 J/m² for this one", "IrGe₄ ends, before relaxing and in one cell of its face, in Ge, Ir at 0.4 Å, Ge at 0.8 Å, Ge₂ at 1.7 Å", "Ti₂GaN ends, before relaxing and in one cell of its face, in Ti, N at 1.2 Å, Ti at 2.3 Å"], "other_endings": ["in the same DFT with IrGe₄ ending in Ge, Ge at 0.9 Å, Ir at 1.3 Å, Ge at 1.7 Å (the cut goes through a plane of Ge₂, and leaves it partly filled, with Ge), which ranks 0.20 J/m² behind: contact potential +0.33 eV and work of separation 3.94 J/m², with a bare work function of 4.59 eV for IrGe₄ and Ti–Ge nearest across (its joined cell's furthest atom, of Ge, moved 1.15 Å)", "in the same DFT with IrGe₄ ending in Ge₂, Ge at 0.9 Å, Ir at 1.3 Å, Ge at 1.7 Å, which ranks 0.31 J/m² behind: contact potential +0.01 eV and work of separation 3.87 J/m², with a bare work function of 4.91 eV for IrGe₄ and Ti–Ge nearest across (its joined cell's furthest atom, of Ge, moved 0.58 Å)"], "bonding": "shortest distance across 2.55 Å (Ti–Ir, the film's atom first); contacts within 1.17 times their covalent radii and 0.7 Å of both atoms' shortest: Ti–Ir 9.0 per nm² at 2.55–3.22 Å, Ti–Ge 24.0 per nm² at 2.59–2.99 Å", "structure": {"cell_A": [[6.206, 0.0, 0.0], [-3.103, 5.375, 0.0], [0.0, 0.0, 38.4]], "symbols": "Ge Ge Ge Ir Ge Ge Ge Ge Ir Ge Ge Ge Ge Ir Ge Ge Ge Ge Ir Ge Ge Ge Ge Ir Ge Ga Ti N Ti Ga Ti N Ti Ga Ti N Ti Ga Ti N Ti Ga Ti N Ti Ga Ti N Ti Ga Ti N Ti Ga Ti N Ti", "substrate_atoms": 25, "positions_from_the_learned_potential_A": [[6.05, 0.14, 7.0], [0.24, 5.1, 7.06], [-0.1, 2.64, 7.95], [2.08, 3.76, 8.61], [2.29, 1.3, 8.86], [-0.21, 0.45, 9.74], [-1.89, 3.33, 9.69], [0.88, 3.96, 10.69], [1.96, 0.03, 11.09], [4.07, 1.41, 11.4], [2.87, 4.97, 12.36], [1.19, 2.07, 12.36], [-0.8, 4.2, 13.27], [5.22, 1.7, 13.66], [2.99, 2.79, 14.01], [0.41, 0.02, 14.98], [0.79, 5.3, 14.87], [-0.14, 2.55, 15.97], [2.11, 3.64, 16.21], [2.29, 1.12, 16.3], [-0.24, 1.43, 18.44], [-1.82, 3.86, 17.21], [1.22, 4.86, 18.32], [2.01, 0.26, 18.62], [2.64, 2.63, 18.6], [-0.29, 2.45, 31.4], [4.36, 1.56, 29.28], [-1.84, 3.35, 28.17], [-0.29, 2.45, 27.06], [4.37, 1.56, 24.95], [-0.31, 2.46, 22.83], [-1.85, 3.33, 21.68], [4.29, 1.51, 20.53], [2.82, 2.45, 31.4], [1.26, 1.56, 29.28], [1.26, 3.35, 28.17], [2.81, 2.45, 27.06], [1.27, 1.56, 24.95], [2.82, 2.46, 22.83], [1.28, 3.38, 21.74], [1.23, 1.57, 20.72], [-1.84, 5.14, 31.4], [2.81, 4.24, 29.28], [-0.29, 0.66, 28.17], [-1.84, 5.14, 27.06], [2.82, 4.24, 24.95], [-1.84, 5.13, 22.85], [-0.33, 0.67, 21.73], [2.85, 4.3, 20.58], [1.26, 5.14, 31.4], [-0.29, 4.24, 29.28], [2.81, 0.66, 28.17], [1.26, 5.14, 27.06], [-0.29, 4.24, 24.95], [1.27, 5.14, 22.84], [2.82, 0.65, 21.78], [-0.29, 4.24, 20.64]], "relaxed_positions_A": [[6.05, 0.14, 7.0], [0.24, 5.1, 7.06], [-0.1, 2.64, 7.95], [2.08, 3.76, 8.61], [2.29, 1.3, 8.86], [-0.21, 0.45, 9.74], [-1.89, 3.33, 9.69], [0.88, 3.96, 10.69], [1.96, 0.03, 11.09], [4.07, 1.41, 11.4], [2.87, 4.97, 12.36], [1.19, 2.07, 12.36], [-0.8, 4.2, 13.27], [5.22, 1.7, 13.66], [2.98, 2.78, 14.02], [0.39, 0.01, 15.0], [0.79, 5.3, 14.87], [-0.17, 2.56, 15.99], [2.1, 3.6, 16.24], [2.29, 1.08, 16.31], [-0.28, 1.4, 18.42], [-1.82, 3.9, 17.19], [1.2, 4.85, 18.34], [1.98, 0.27, 18.64], [2.64, 2.65, 18.62], [-0.33, 2.45, 31.41], [4.32, 1.56, 29.29], [-1.89, 3.35, 28.18], [-0.33, 2.45, 27.07], [4.33, 1.56, 24.96], [-0.35, 2.46, 22.85], [-1.87, 3.33, 21.68], [4.28, 1.51, 20.53], [2.77, 2.45, 31.41], [1.22, 1.56, 29.29], [1.22, 3.35, 28.18], [2.77, 2.45, 27.07], [1.22, 1.56, 24.96], [2.79, 2.46, 22.83], [1.23, 3.36, 21.75], [1.19, 1.56, 20.7], [-1.88, 5.14, 31.41], [2.77, 4.24, 29.29], [-0.33, 0.66, 28.18], [-1.89, 5.14, 27.07], [2.78, 4.25, 24.96], [-1.89, 5.12, 22.86], [-0.34, 0.69, 21.74], [2.79, 4.29, 20.61], [1.22, 5.14, 31.41], [-0.33, 4.24, 29.29], [2.77, 0.66, 28.18], [1.22, 5.14, 27.07], [-0.33, 4.25, 24.96], [1.24, 5.15, 22.85], [2.77, 0.64, 21.79], [-0.32, 4.26, 20.63]], "largest_force_eV_per_A": 0.017}, "notes_on_the_results": {"warnings": ["The joined cell has rearranged, moving an atom of Ge in IrGe₄ by 2.0 Å, and another search could end elsewhere.", "Alone, the slab of IrGe₄ has rearranged, moving an atom of Ge by 1.9 Å, much as in the joined cell. Its bare levels are that slab's, and the work is measured against it."]}, "run_times": ["structure search with the learned potential PET-MAD and D3 (57 atoms): 224 s on 16 vCPUs (AMD EPYC).", "r²SCAN+rVV10 relaxation of a slab in our DFT code, 7 runs (25 to 57 atoms): 38 to 320 s each on 16 vCPUs (AMD EPYC, Intel Xeon).", "r²SCAN+rVV10 single point of a slab in our DFT code, 7 runs (25 to 57 atoms): 20 to 114 s each on 16 vCPUs (AMD EPYC, Intel Xeon)."]}